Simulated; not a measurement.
{"material": "amorphous Sb₃₅Ge₇Se₅₈", "family": "selector and phase-change alloys", "design": {"base": "Se", "second": "Ge", "second_percent": 7, "third": "Sb", "third_percent": 35, "fourth": null, "fourth_percent": 0}, "nominal_atomic_percent": {"Ge": 7.0, "Sb": 35.0, "Se": 58.0}, "method": "One cell of this glass, which learned potentials quenched from the melt and DFT then relaxed. One cell's values scatter about the glass's. The melts were cooled under a load, which was chosen to bring six trial glasses near their measured densities. So fast a quench leaves more disorder than a real glass has, and the composition may really crystallise or unmix. VASP then calculated the cells in r²SCAN+rVV10 at one k-point, without spin. A cell counts as relaxed if no force is over 0.15 eV/Å. A learned potential proposes how the ions follow a strain or a field, and directions in which it slides are pinned. That can leave one cell's modulus a fifth too high. The moduli are Voigt's averages, an upper bound. Neighbours are counted within 0.4 Å of the sum of their covalent radii but not across four-membered rings, and their means are over the atoms. The mean bond length averages each kind of bond's median. The formation energy is from the elements' crystals and molecules, whose runs had their own cutoff and k-meshes, with no correction. The electrons' responses are plain r²SCAN's. The spectrum is of independent electrons on a finer mesh, with the empty bands raised by HSE06's shift. Tauc's line is fitted where α is 100,000 to 400,000 per cm. The index is at 1550 nm, from that spectrum alone. The index leaves out the defects' absorption, below the Tauc gap or under 0.25 eV in r²SCAN. A nearly gapless cell's index can be a fifth from the others'.", "check_against_measurements": {"summary": "Against measurements on chalcogenide films and glasses, this method's mean error, and its root-mean-square error in a change, were: density 3% low and 4% (32 cases, and 1 with no value); Young's modulus 14% low and 20% (32 cases); index 7% high and 11% (18 cases); dielectric constant κ 4% high and 24% (8 cases, and 2 with no value); Tauc gap 22% low and 29% (27 cases). Over amorphous materials of all sorts, they were 1% high and 2% for 50 bond lengths, and 1% high and 13% for 53 coordination numbers. Between like materials the Tauc gap did no better than predicting no change. There were too few cases to judge dielectric constant κ. No formation energy or thermal conductivity was compared.", "properties": {"density": {"bar": "met", "least_change_taken_as_resolved": "10%"}, "Young's modulus": {"bar": "missed, with an error in a change of 20%, against a bar of 13% and 44% for predicting no change", "least_change_taken_as_resolved": "22%"}, "refractive index": {"bar": "missed, with an error in a change of 11%, against a bar of 3.5% and 22% for predicting no change", "least_change_taken_as_resolved": "13%"}, "mean bond length": {"bar": "missed, with an error in a change of 2.7% among films, against a bar of 2% and 22% for predicting no change", "least_change_taken_as_resolved": "4%"}, "mean coordination number": {"bar": "missed, with an error in a change of 13% (15% among films), against a bar of 10% and 69% for predicting no change", "least_change_taken_as_resolved": "17%"}}, "failed": {"Tauc gap, between like materials": "an error in a change of 29%, against a bar of 9% and 24% for predicting no change"}}, "atoms_in_the_cell": {"Ge": 7, "Sb": 34, "Se": 57}, "density_g_per_cm3": 5.044, "youngs_modulus_gpa": 19.775, "mean_coordination": 2.571, "mean_bond_length_angstrom": 2.606, "formation_energy_ev_per_atom": -0.192, "static_dielectric_constant": 23.53, "refractive_index": 3.188, "tauc_gap_ev": 1.446, "bulk_modulus_gpa": 16.098, "shear_modulus_gpa": 7.633, "electronic_dielectric_constant": 9.539, "hse06_gap_between_levels_at_gamma_ev": 1.493, "failures": [], "structure_from_the_learned_potential": {"cubic_cell_side_angstrom": 14.322, "positions_angstrom": {"Ge": [[1.117, 11.056, 0.946], [6.292, 10.995, 10.146], [13.086, 13.584, 14.296], [4.555, 7.045, 4.896], [3.089, 10.251, 3.895], [12.854, 1.592, 5.5], [10.457, 0.618, 3.161]], "Sb": [[3.859, 13.309, 2.314], [11.571, 14.025, 7.782], [2.287, 6.391, 7.791], [9.688, 12.159, 5.271], [2.06, 2.416, 6.985], [12.729, 8.237, 1.786], [5.4, 13.843, 7.104], [5.933, 3.32, 6.726], [2.042, 4.849, 12.147], [9.856, 7.465, 9.599], [6.287, 10.405, 5.842], [9.698, 3.535, 13.976], [5.612, 6.566, 10.955], [0.729, 13.093, 7.299], [9.141, 8.532, 1.218], [10.456, 4.527, 7.18], [5.291, 7.784, 13.566], [8.454, 3.529, 10.414], [6.134, 5.427, 2.179], [1.621, 4.768, 5.346], [12.753, 11.57, 11.264], [11.216, 8.53, 6.176], [11.955, 5.203, 3.66], [5.193, 2.02, 10.455], [11.214, 0.708, 11.837], [0.41, 8.838, 9.84], [9.029, 10.932, 12.753], [1.033, 2.765, 0.51], [0.106, 0.405, 1.954], [3.643, 12.675, 11.197], [7.453, 2.043, 3.634], [5.1, 1.977, 0.033], [12.476, 4.479, 11.042], [1.028, 7.081, 0.914]], "Se": [[0.812, 8.495, 7.314], [11.091, 2.775, 9.496], [2.06, 9.366, 14.011], [0.936, 11.099, 3.355], [7.153, 11.764, 8.03], [3.044, 7.007, 11.004], [2.121, 13.159, 0.317], [6.01, 4.182, 11.942], [13.438, 7.286, 4.125], [0.558, 3.727, 10.233], [3.757, 11.168, 6.008], [8.744, 1.033, 1.597], [10.481, 8.831, 13.32], [8.362, 4.401, 3.449], [6.401, 7.66, 3.551], [0.873, 0.733, 5.22], [11.167, 6.215, 1.214], [7.194, 1.211, 7.891], [12.781, 12.046, 6.595], [12.378, 2.004, 2.944], [8.222, 5.534, 8.441], [11.924, 6.287, 8.402], [10.732, 12.723, 9.999], [7.559, 6.593, 0.168], [4.661, 10.802, 2.241], [10.73, 13.64, 14.028], [13.877, 14.122, 12.104], [6.268, 12.915, 11.53], [13.842, 0.578, 8.719], [12.199, 9.345, 9.752], [3.517, 14.28, 9.065], [4.672, 7.404, 7.224], [3.896, 5.93, 0.34], [3.45, 1.423, 12.361], [0.723, 11.494, 9.924], [13.212, 3.945, 6.151], [2.559, 7.953, 3.981], [10.946, 12.661, 3.083], [7.666, 10.674, 0.565], [4.262, 3.82, 8.715], [4.042, 10.38, 9.937], [4.199, 1.634, 5.613], [9.41, 1.239, 5.209], [9.774, 9.75, 4.334], [4.292, 4.741, 4.551], [5.786, 13.874, 0.74], [12.2, 2.884, 13.344], [7.641, 9.333, 11.122], [0.323, 4.49, 2.246], [7.141, 12.526, 4.58], [3.285, 2.269, 1.846], [8.558, 1.654, 12.539], [9.539, 5.292, 11.973], [9.985, 6.429, 5.182], [0.038, 6.303, 12.927], [9.172, 9.048, 7.704], [13.165, 11.24, 0.368]]}}, "structure_relaxed_by_dft": {"cubic_cell_side_angstrom": 14.442, "positions_angstrom": {"Ge": [[0.923, 11.197, 0.967], [6.295, 11.219, 10.544], [13.145, 13.841, 0.049], [4.697, 7.194, 5.169], [3.063, 10.181, 3.898], [13.068, 1.866, 5.557], [10.07, 0.831, 3.289]], "Sb": [[3.872, 13.295, 2.496], [11.739, 0.325, 7.379], [2.301, 6.543, 8.055], [9.636, 12.223, 4.837], [2.264, 2.503, 7.531], [13.194, 8.271, 1.628], [5.664, 13.829, 7.521], [5.985, 3.471, 7.056], [1.833, 4.766, 11.962], [9.811, 7.953, 9.023], [6.311, 10.129, 6.275], [10.186, 3.543, 13.48], [5.792, 6.286, 11.125], [0.609, 13.381, 7.072], [9.275, 8.34, 1.562], [10.399, 4.852, 6.88], [5.72, 7.233, 13.872], [8.627, 3.631, 10.17], [6.19, 5.265, 2.335], [1.838, 4.803, 5.726], [13.134, 11.352, 11.566], [11.387, 8.56, 5.478], [12.338, 5.1, 3.294], [5.065, 1.726, 10.72], [11.696, 0.467, 11.509], [0.625, 8.958, 9.807], [8.858, 10.926, 13.306], [1.025, 2.64, 0.693], [0.098, 0.262, 2.117], [3.301, 12.476, 11.283], [6.728, 2.467, 3.21], [5.009, 1.915, 0.11], [12.464, 4.904, 10.661], [1.255, 7.2, 0.543]], "Se": [[0.713, 8.466, 7.274], [11.214, 3.11, 9.179], [1.856, 9.667, 13.906], [0.8, 10.824, 3.342], [7.457, 12.195, 8.745], [3.284, 6.912, 11.593], [2.038, 13.299, 0.498], [6.303, 3.889, 11.993], [13.722, 7.217, 3.981], [0.454, 4.325, 9.742], [3.718, 11.057, 5.977], [9.01, 2.521, 1.985], [10.476, 8.916, 13.745], [7.79, 3.782, 5.153], [6.566, 8.326, 4.324], [0.879, 1.053, 5.299], [11.628, 6.315, 0.947], [7.199, 1.349, 8.316], [12.732, 12.685, 6.125], [12.326, 1.762, 3.188], [8.249, 5.961, 8.198], [11.907, 6.668, 8.021], [11.022, 12.43, 10.603], [7.864, 5.97, 0.375], [4.489, 10.805, 2.139], [10.939, 0.083, 14.016], [14.188, 14.097, 12.359], [5.768, 12.804, 12.208], [14.016, 0.562, 8.792], [12.543, 8.933, 10.423], [3.526, 14.174, 9.212], [4.687, 7.481, 7.505], [4.329, 5.239, 0.489], [3.299, 1.272, 12.697], [0.583, 11.588, 9.656], [13.23, 4.182, 6.053], [2.769, 7.836, 3.949], [9.853, 13.121, 2.396], [7.535, 10.266, 0.954], [3.871, 3.666, 9.452], [4.148, 10.401, 9.929], [4.337, 1.714, 5.99], [9.379, 0.607, 5.504], [10.77, 10.022, 3.373], [4.384, 4.855, 4.857], [5.852, 13.998, 1.042], [12.664, 3.156, 12.712], [7.638, 9.478, 11.434], [0.51, 4.577, 2.312], [7.025, 12.11, 4.726], [3.252, 2.147, 2.022], [8.951, 1.698, 12.053], [9.61, 5.484, 11.759], [10.059, 6.466, 4.668], [0.017, 6.453, 12.831], [9.393, 9.569, 7.021], [13.019, 11.512, 0.613]]}}, "run_times": ["melt and quench on a learned NEP in LAMMPS, and an anneal on PET-MAD-S 1.6, 6 runs (98 to 102 atoms): 696 to 1,176 s each on 4 vCPUs (AMD EPYC, Intel Xeon).", "r²SCAN+rVV10 relaxation in VASP, 6 runs (98 to 102 atoms): 946 to 1,990 s each on 16 vCPUs (AMD EPYC, Intel Xeon).", "r²SCAN response to a field in VASP, 4 runs (98 to 102 atoms): 1,075 to 3,259 s each on 16 vCPUs (AMD EPYC, Intel Xeon).", "r²SCAN+rVV10 force constants in VASP, 4 runs (98 to 102 atoms): 559 to 883 s each on 16 vCPUs (AMD EPYC, Intel Xeon).", "r²SCAN+rVV10 elastic constants in VASP, 6 runs (98 to 102 atoms): 894 to 1,568 s each on 16 vCPUs (AMD EPYC, Intel Xeon).", "HSE06 levels in VASP, 4 runs (98 to 102 atoms): 146 to 250 s each on 16 vCPUs (AMD EPYC, Intel Xeon).", "r²SCAN optical spectrum in VASP, 4 runs (98 to 102 atoms): 421 to 579 s each on 16 vCPUs (AMD EPYC, Intel Xeon)."]}